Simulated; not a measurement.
{"formula": "Co2MnSi0.25Sn0.75", "space_group": "Fm-3m", "property": "random alloy", "of": {"alloy": "Co2MnSi1-xSnx", "x": 0.75}, "method": {"name": "r²SCAN on a special quasirandom cell of 64 atoms, at 0 K and without the entropy of mixing", "program": "The DFT code, and icet 4.0 for the arrangement", "known_error": "We have no test on such alloys, and in our tests on eight alloys of two metals, the mixing energy missed the measured or fitted one by 17 meV per atom on average, and by 48 in Cu–Au."}, "notes": ["In our tests on metals, r²SCAN made strong magnets' moments 14% too large on average, and gave moments to many that have no magnetic order, which can also shift a mixing energy.", "The cell holds only 4 Si atoms, so it is a rough stand-in for a random alloy.", "The distances are means over each shared site's 8 nearest atoms.", "r²SCAN puts the magnetic metals Cr, Fe and Co too low in energy beside many of their compounds, so one that has been made can seem unstable, most of all where that element is among its competing phases. In our tests, the formation energies of CoSb, Co₂P, Zr₂Co, HfCo₂, FeGe, FeSi and Cr₃Si lay about 0.1 to 0.2 eV per atom above measured ones, but those of Pt's alloys with Cr or Fe (CrPt₃, FePt, FePt₃ and Fe₃Pt) lay about as far below. r²SCAN puts grey tin, the reference for Sn, about 0.1 eV per atom too far below white tin, the metal (against the real difference in Mehl et al., arXiv:2010.07168). So a metal's formation energy can be about 0.1 eV too high for each Sn atom, as our fit to measured intermetallics also finds, with a wide scatter. That changes its energy above the hull only where elemental Sn is a competing phase."], "structure": {"cell": {"a": 5.861}, "sites": [["Co", "8c", 0.25, 0.25, 0.25], ["Mn", "4a", 0, 0, 0], [{"Si": 0.25, "Sn": 0.75}, "4b", 0.5, 0.5, 0.5]], "relaxed_in": "r²SCAN", "starting_structure": "one between the relaxed Co2MnSi and Co2MnSn, both begun in the structure of Co2MnSi, which is a calculated one from the Materials Project"}, "values": {"mixing_energy_meV_per_atom": 18.9, "interaction_parameter_eV_per_shared_site": 0.404, "formation_energy_eV_per_atom": -0.203, "net_spin_moment_μB_per_atom": 1.27, "mean_sizes_of_spin_moments_in_atomic_spheres_μB": {"Co": 1.05, "Mn": 3.29, "Sn": 0.05, "Si": 0.07}, "density_g_per_cm3": 8.87, "volume_Å3_per_atom": 12.58, "volume_above_vegards_law_percent": 0.1, "mean_nearest_neighbour_distances_Å": {"Co–Si": 2.44, "Co–Sn": 2.57}}, "ground_state": {"method": "r²SCAN", "program": "dft", "energy_above_hull_meV_per_atom": 19}, "notes_on_the_results": {"notes": ["The mixing energy takes the end members on the cell's own k-points, and would be 18.7 meV per atom with them on their usual meshes. In our tests on small cells of metals, the k-points left errors of up to 4 meV per atom in the mixing energy.", "The cell's spins were started in the ferromagnetic order that was found for Co2MnSn, but any on Si as they lie in Co2MnSi. No other start was tried, so a lower state may exist, and a real alloy's spins may be disordered. The mixing energy is taken from each end member's own lowest state, which for Co2MnSi is ferromagnetic.", "The structure is the supercell's average, in Co2MnSi's symmetry, and the atoms lie up to 0.15 Å from its sites. A learned potential took the relaxation's first steps, and DFT finished it.", "The formation energy is relative to ferromagnetic fcc Co (lower in r²SCAN than its usual form), antiferromagnetic δ-Mn (lower in r²SCAN than its usual form), grey Sn and diamond Si."]}, "run_times": {"this_property": ["r²SCAN single point, 6 runs (spin-polarised): from 3 s (4 atoms, 6×6×6 k-mesh) to 57 s (16 atoms, 256 k-points, light settings) on 4 vCPUs, summing to 94 s.", "r²SCAN single point (8 atoms, 1,323 k-points, spin-polarised): 3 s on one H100 GPU.", "r²SCAN single point (8 atoms, 1,323 k-points, spin-polarised): 7 s on 16 vCPUs (AMD EPYC).", "r²SCAN relaxation, 3 runs (spin-polarised): from 8 s (4 atoms, 1,024 k-points, 5 steps) to 31 s (8 atoms, 490 k-points, 11 steps) on 4 vCPUs, summing to 52 s.", "r²SCAN relaxation, 2 runs (spin-polarised): 6 s (4 atoms, 17×17×17 k-mesh, 4 steps) and 6 s (8 atoms, 500 k-points, 6 steps) on 16 vCPUs (AMD EPYC).", "r²SCAN single point, 3 runs (spin-polarised, light settings): from 11 s (4 atoms, 1,024 k-points) to 76 s (8 atoms, 512 k-points) on 4 vCPUs, summing to 1.7 min.", "r²SCAN single point with band energies, 2 runs (4 atoms, 17×17×17 k-mesh, spin-polarised): 7 s (bands at 12 k-points) and 10 s (bands at 177 k-points) on 4 vCPUs (AMD EPYC 9R45).", "The learned potential PET-OMat, first guess at the structure, which DFT may not use (4 atoms): 9 s on 4 vCPUs (Intel Xeon).", "r²SCAN single point, 11 runs (spin-polarised): from 5 s (4 atoms, 6×6×6 k-mesh) to 16 s (8 atoms, 864 k-points) on 4 vCPUs (AMD EPYC), summing to 99 s.", "r²SCAN single point, 3 runs (spin-polarised): from 12 s (16 atoms, 256 k-points, light settings) to 12 min (64 atoms, 5×5×5 k-mesh) on 16 vCPUs (AMD EPYC), summing to 12 min.", "r²SCAN relaxation (4 atoms, 9×9×9 k-mesh, spin-polarised, 4 steps): 8 s on 4 vCPUs (AMD EPYC).", "r²SCAN relaxation, 5 runs (spin-polarised): from 9 s (4 atoms, 16×16×16 k-mesh, 4 steps) to 7.9 min (64 atoms, 4×4×4 k-mesh, 3 steps) on 16 vCPUs (AMD EPYC), summing to 8.8 min.", "r²SCAN single point with band energies (4 atoms, 16×16×16 k-mesh, bands at 145 k-points, spin-polarised): 14 s on 4 vCPUs (AMD EPYC).", "The learned potential PET-OMat, relaxations of the shaken end members, with the choice of their supercell (64 atoms): 19 s on 4 vCPUs (Intel Xeon).", "icet and the learned potential PET-OMat, search for a special quasirandom structure, and its relaxation to start DFT from (64 atoms): 22 s on 4 vCPUs (Intel Xeon).", "Together these used 6.2 vCPU-hours and 3 s of an H100.", "Its runs, timed or not, include those on its pure end members."]}}